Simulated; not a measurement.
{"subject": "A step of wet etching: the Ge–Si bond of GeH(SiH₃)₂–SiH₃, attacked in water by HF₂⁻, with 3 further water molecules", "context": "The cluster is a free molecule that stands for one site of SiGe, with no lattice to hold it. The etchant is met in buffered and dilute HF. Clusters and etchants are crossed systematically, so this needn't be a workable etch, and one step's rate isn't a film's etch rate.", "cluster_smiles": "[SiH3][GeH:1]([SiH3])[SiH3:2]", "etchant_smiles": "[F-:3].F", "numbered_atoms": "1 is the centre, 2 leaves it, and 3 or an atom like it attacks. Protons on N, O, S and halogens are free to move, so the names are of the starting forms.", "total_charge": -1, "method": {"search": "A learned potential (OrbMol-v2), with a correction for the solvent that we fitted to DFT, searched at random for the complexes, intermediates and saddles, with protons passing directly or by way of the other molecules. It kept only paths on which the named etchant breaks the named bond, though a water may bind the centre too, and which leave the cluster's other bonds whole. So an attack by another of the molecules, on another bond or on a capping group may be faster. Most of that search ran on a quicker network that we taught to copy the potential, which then refined the lowest. All structures are closed shells, so no path by way of radicals, or of the solid's own electrons and holes, was searched.", "structures_and_vibrations": "B3LYP-D4 in PySCF, in a C-PCM continuum of water with SMD's radii (but at least 2 Å for metals), then converged the lowest candidates, followed each saddle downhill to both its ends by relaxations in short steps, and gave the vibrations, by differences of its forces. Its basis is def2-SVP on H to F, and def2-TZVP on heavier atoms without the main groups' f functions, with diffuse functions on N, chalcogens and halogens. Every structure, vibration and energy here is from DFT or beyond. ", "energies": "Final energies are single points by PySCF, in the def2-TZVPD basis with density fitting, in SMD's continuum of water at 25 °C, with SMD18's radii for Br and I and at least 2 Å for each metal. Elements past Kr have def2's scalar-relativistic core potentials, and there is no other relativity, no spin–orbit coupling and no counterpoise correction. The second continuum is C-PCM, with 1.2 times the van der Waals radii (1.32 Å for H, and at least 2.4 Å for metals) and no surface tensions. The values in a vacuum are on the same structures. There most ions with two or more negative charges don't bind their last electrons, which only the basis holds in. CCSD(T) is a composite estimate of its basis limit in a vacuum, with ωB97M-V's solvation energy added: Hartree–Fock in quadruple zeta, MP2's correlation extrapolated from triple and quadruple zeta (both by PySCF), and Psi4's DLPNO-CCSD(T) less its local MP2 in triple zeta, with its normal cut-offs, but for a tight one on pairs and looser ones on triples. The bases are jun-cc-pV(n+d)Z for H, B to F and Al to Cl, cc-pwCVnZ for the d block, and aug-cc-pwCVnZ less its highest diffuse shell for the heavier p block, with core potentials from Cu on. The d block's outer cores and the heavier p block's d shells are correlated, and other cores are frozen. On 14 small reactions of ours, the local approximation was 0.014 eV (0.6% of their mean size) from canonical CCSD(T) on average, and at most 0.04 eV (3%), and bound every complex a little too weakly.", "charges_and_bond_orders": "Charges, Wiberg's bond orders (both in intrinsic atomic orbitals) and frontier levels are ωB97M-V's in SMD. Atoms are numbered by their lines in that point's own structure, and angles are in degrees.", "free_energies": "A free energy adds to each method's energy the zero-point and thermal terms of a rigid rotor and harmonic oscillator, with Grimme's free-rotor entropy for soft modes, at 1 mol/L. Each state is the lowest arrangement that was found for it, with no symmetry number or entropy of conformers, so values are for one bond. Changes of conformer and of hydrogen bonds, the moves of protons away from an intermediate's centre or within the reactants' and products' complexes, and a metal's uptake of water are all taken to be fast.", "barriers_and_rates": "The barrier is the largest rise in free energy along the path, from the separate reactants, their complex, or any intermediate that is reached before that rise's top. B3LYP-D4, with estimated thermal terms, judges which minima off the path are so reached. But where such a minimum seemed deep enough to raise the barrier, and its way in lay within about 30 kJ/mol of that top, ωB97M-V at 25 °C settles it for all methods. Every method's barrier is along the path that is lowest by ωB97M-V, which needn't be its own lowest. Rates are Eyring's, with no tunnelling or recrossing. The continuum is that of pure water at 25 °C at every temperature, which is a rough stand-in for a hot or concentrated bath, and its own entropy is counted in the energy. Bringing molecules together costs a gas's entropy here, so a barrier from the separate reactants probably grows too fast with temperature, by roughly 15 kJ/mol in 100 K, and these rates give no reliable activation energy."}, "known_errors": "These calculations missed their check against measurements, in every method. On 31 measured rates of molecules in water, ωB97M-V's barriers are 13 kJ/mol (17%) off on average, which is over a hundredfold in rate. It orders 49 of 53 clearly different pairs of molecules' rates rightly, but its differences are about as far off as the measured ones are large. Against 19 etch rates of Si, Ge and their compounds, each taken as one site's barrier, it's 27 kJ/mol (30%) off, and orders only 16 of 21 clear pairs rightly, so it doesn't predict selectivities. Its 22 activation energies are 30 kJ/mol (51%) too low on average. No molecule tested an oxidation, fluoride's attack on Si, or any bond of Si or Ge but Si–O, and nothing tested HfO₂, ZrO₂, a low-k film or any III–V compound but AlN. For bonds of Ge, ωB97M-V rightly makes SiGe slower than Si in TMAH, but with a barrier 40 kJ/mol (46%) too high. That of Ge in H₂O₂ is 57 (83%) too high, which wrongly makes it slower than Si there, though it really etches far faster. In our own tests, three new searches in place of the one, with an earlier and less thorough way of following them up, moved 102 barriers by 4 kJ/mol (6%) on average, 13 of them by over 10, and by at most 26. Converging and vibrating the structures again in a triple-zeta basis on every atom moved 21 smaller cases' barriers by 1.2 kJ/mol (1.4%) on average, and by at most 4. The forces leave out the grid's response. Adding it, on a finer grid, moved 34 structures' free energies by 0.3 kJ/mol on average (0.4% of a typical barrier), and by at most 3.", "separate_reactants": {"about": "The zero of every level is the cluster alone at 1 mol/L, and the etchant together with its waters at 1 mol/L, each in the continuum. The etchant's waters are arranged as in a further search, for forms with fewer hydrogen bonds, whose softer vibrations lower the free energy. ", "cluster": {"centre": "Ge2", "centre's_charge": -0.13, "centre's_neighbours": [{"atoms": "Ge2–Si4", "group": "SiH₃, which leaves", "length_ang": 2.391, "bond_order": 0.99, "charge": 0.45}, {"atoms": "Ge2–Si1", "group": "SiH₃", "length_ang": 2.391, "bond_order": 0.99, "charge": 0.45, "angle_from_the_leaving_atom": 110}, {"atoms": "Ge2–Si3", "group": "SiH₃", "length_ang": 2.391, "bond_order": 0.99, "charge": 0.45, "angle_from_the_leaving_atom": 110}, {"atoms": "Ge2–H8", "group": "H", "length_ang": 1.547, "bond_order": 0.97, "charge": -0.05, "angle_from_the_leaving_atom": 108}], "highest_filled_eV": -9.609, "lowest_empty_eV": 1.008}, "etchant_with_its_waters": {"molecules": "HF₂⁻ + 3 H₂O", "highest_filled_eV": -11.33, "imaginary_modes_counted_as_real_per_cm": ["52i"]}}, "mechanism": "direct: no adduct of the new group was found to lie on the path", "lowest_path_found": [{"point": "the reactants' complex", "molecules": "GeSi₃H₁₀ + HF₂⁻ + 3 H₂O", "free_energy_at_25_C_kJ_per_mol": {"ωB97M-V": 39.9, "PBE0-D3(BJ)": 37.4, "r²SCAN-D4": 35.8, "LC-ωPBE-D3(BJ)": 39.4, "ωB97M-V in C-PCM": 44.6}, "energy_without_thermal_terms_by_ωB97M-V_kJ_per_mol": -25.2, "centre": "Ge2", "centre's_charge": -0.14, "centre's_neighbours": [{"atoms": "Ge2–Si4", "group": "SiH₃, which leaves", "length_ang": 2.39, "bond_order": 0.99, "charge": 0.45}, {"atoms": "Ge2–Si1", "group": "SiH₃", "length_ang": 2.39, "bond_order": 0.99, "charge": 0.45, "angle_from_the_leaving_atom": 111}, {"atoms": "Ge2–Si3", "group": "SiH₃", "length_ang": 2.39, "bond_order": 0.99, "charge": 0.44, "angle_from_the_leaving_atom": 110}, {"atoms": "Ge2–H13", "group": "H", "length_ang": 1.54, "bond_order": 0.96, "charge": -0.05, "angle_from_the_leaving_atom": 108}]}, {"point": "saddle 1", "what": "Between the two ends of its descents, Si1–F6 forms, Ge2–F5 forms, Ge2–Si4 breaks and H20 moves from F6 to Si4.", "unstable_mode_per_cm": "144i", "that_mode_mostly_changes": ["Si4–H20", "F6–H20", "Ge2–Si4"], "free_energy_at_25_C_kJ_per_mol": {"ωB97M-V": 177.1, "PBE0-D3(BJ)": 181.5, "r²SCAN-D4": 171.8, "LC-ωPBE-D3(BJ)": 192.8, "ωB97M-V in C-PCM": 178.2}, "energy_without_thermal_terms_by_ωB97M-V_kJ_per_mol": 116.2, "centre": "Ge2", "centre's_charge": 0.43, "centre's_neighbours": [{"atoms": "Ge2–Si4", "group": "SiH₃, which leaves", "length_ang": 3.174, "bond_order": 0.2, "charge": -0.02}, {"atoms": "Ge2–Si1", "group": "SiH₃", "length_ang": 2.396, "bond_order": 0.97, "charge": 0.45, "angle_from_the_leaving_atom": 96}, {"atoms": "Ge2–Si3", "group": "SiH₃", "length_ang": 2.396, "bond_order": 0.97, "charge": 0.44, "angle_from_the_leaving_atom": 87}, {"atoms": "Ge2–F5", "group": "F", "length_ang": 1.911, "bond_order": 0.46, "charge": -0.61, "hydrogen_bonds_accepted": 1, "angle_from_the_leaving_atom": 161}, {"atoms": "Ge2–H13", "group": "H", "length_ang": 1.543, "bond_order": 0.93, "charge": -0.07, "angle_from_the_leaving_atom": 66}], "other_changing_bonds": [{"atoms": "Si1–F6", "length_ang": 3.123, "bond_order": 0}, {"atoms": "Si4–H20", "length_ang": 1.941, "bond_order": 0.41}, {"atoms": "F6–H20", "length_ang": 1.088, "bond_order": 0.45}], "other_imaginary_modes_counted_as_real_per_cm": ["25i"]}, {"point": "the products' complex", "molecules": "GeSi₂H₇F₂⁻ + SiH₄ + 3 H₂O", "free_energy_at_25_C_kJ_per_mol": {"ωB97M-V": 35.3, "PBE0-D3(BJ)": 62.6, "r²SCAN-D4": 44.3, "LC-ωPBE-D3(BJ)": 52.1, "ωB97M-V in C-PCM": 37.0}, "energy_without_thermal_terms_by_ωB97M-V_kJ_per_mol": -27.8, "centre": "Ge2", "centre's_charge": 0.55, "centre's_neighbours": [{"atoms": "Ge2–Si4", "group": "SiH₄, which leaves", "length_ang": 4.172, "bond_order": 0, "charge": 0.58}, {"atoms": "Ge2–Si1", "group": "SiH₃", "length_ang": 2.386, "bond_order": 0.97, "charge": 0.42}, {"atoms": "Ge2–Si3", "group": "SiH₃", "length_ang": 2.388, "bond_order": 0.97, "charge": 0.42}, {"atoms": "Ge2–F5", "group": "F", "length_ang": 1.906, "bond_order": 0.45, "charge": -0.67, "hydrogen_bonds_accepted": 0}, {"atoms": "Ge2–F6", "group": "F", "length_ang": 2.242, "bond_order": 0.21, "charge": -0.66, "hydrogen_bonds_accepted": 2}, {"atoms": "Ge2–H13", "group": "H", "length_ang": 1.54, "bond_order": 0.94, "charge": -0.09}]}], "barrier": {"at_25_C_kJ_per_mol": {"ωB97M-V": 177.1, "PBE0-D3(BJ)": 181.5, "r²SCAN-D4": 171.8, "LC-ωPBE-D3(BJ)": 192.8, "ωB97M-V in C-PCM": 178.2}, "range_over_the_methods_kJ_per_mol": 21.0, "that_range_as_percent_of_ωB97M-V's_barrier": 12, "by_ωB97M-V_it_runs": "from the separate reactants to saddle 1", "its_parts_by_ωB97M-V_kJ_per_mol": {"energy_in_a_vacuum": 74.1, "the_continuum": 42.1, "zero_point_energy": 0.0, "thermal_enthalpy": -3.0, "minus_T_times_entropy": 63.9}, "the_same_rise_by_the_structures'_B3LYP-D4_kJ_per_mol": 188.6}, "rates": [{"celsius": 25, "barrier_by_ωB97M-V_kJ_per_mol": 177.1, "log10_of_the_rate_per_second_with_1_mol_per_L_of_etchant": {"ωB97M-V": -18.2, "PBE0-D3(BJ)": -19.0, "r²SCAN-D4": -17.3, "LC-ωPBE-D3(BJ)": -21.0, "ωB97M-V in C-PCM": -18.4}, "log10_of_the_dilute_rate_constant_from_the_separate_reactants_by_ωB97M-V_L_per_mol_s": -18.2}, {"celsius": 80, "barrier_by_ωB97M-V_kJ_per_mol": 188.0, "log10_of_the_rate_per_second_with_1_mol_per_L_of_etchant": {"ωB97M-V": -14.9, "PBE0-D3(BJ)": -15.6, "r²SCAN-D4": -14.2, "LC-ωPBE-D3(BJ)": -17.3, "ωB97M-V in C-PCM": -15.1}}], "net_reaction": {"about": "That bond's reaction with the neutral reagent, between separate molecules in the continuum with no explicit water, each at 1 mol/L but for water, which is pure. Against eight measured equilibria, ωB97M-V's net reactions are 28 kJ/mol (109%) too favourable for the four in which HF replaces a borate's OH, and 6 (47%) off on average for the rest. Against the NBS tables (Wagman et al., J. Phys. Chem. Ref. Data 11, Suppl. 2, 1982), ωB97M-V in SMD hydrates a lone HF 14 kJ/mol (43%) too weakly, and a water 4 kJ/mol (16%) too strongly, which by itself makes the side with HF too high.", "smiles": "F + [SiH3][GeH]([SiH3])[SiH3] >> [F][GeH]([SiH3])[SiH3] + [SiH4]", "free_energy_at_25_C_kJ_per_mol": {"ωB97M-V": -25.9, "PBE0-D3(BJ)": -7.2, "r²SCAN-D4": -21.2, "LC-ωPBE-D3(BJ)": -14.5, "CCSD(T)": -12.6, "ωB97M-V in C-PCM": -24.1}, "energy_without_thermal_terms_by_ωB97M-V_kJ_per_mol": -15.8}, "other_saddles_or_held_points": {"about": "These are the structures' own B3LYP-D4 energies, with no thermal terms, above the reactants' complex. None is on the paths above.", "list": [{"between": ["the products' complex", "an intermediate with the bond broken and a new group on the centre"], "is_a_saddle": true, "energy_kJ_per_mol": 156.8, "changing_bonds_ang": ["Si–H 1.83", "F–H 1.17"]}, {"between": ["the reactants' complex", "an intermediate with the bond broken and a new group on the centre"], "is_a_saddle": true, "energy_kJ_per_mol": 165.7, "changing_bonds_ang": ["Ge–Si 4.09", "Ge–F 1.85"]}, {"between": ["the reactants' complex", "an intermediate with the bond broken and a new group on the centre"], "is_a_saddle": true, "energy_kJ_per_mol": 173.5, "changing_bonds_ang": ["Ge–Si 3.96", "Ge–F 1.87", "Ge–O 3.21"]}]}, "starts_in_the_search": 8847, "series": ["Ge–SiH₃, with H or SiH₃ on the centre, in which what changes is the number of SiH₃ groups on the centre", "GeH–SiH₃, with SiH₃ or GeH₃ on the centre, in which what changes is the number of GeH₃ groups on the centre", "MH with three M′H₃ groups, one of which leaves, in which what changes is the elements M and M′", "GeH(SiH₃)₂–SiH₃ with each etchant"], "structures_ang": {"the separate cluster": ["Si 1.517 1.681 0.146", "Ge -0.335 0.299 -0.470", "Si 0.434 -1.801 -1.315", "Si -1.781 -0.033 1.405", "H 1.044 3.000 0.644", "H 2.298 1.022 1.225", "H 2.415 1.908 -1.017", "H -1.134 1.016 -1.584", "H 1.203 -2.516 -0.263", "H -0.711 -2.656 -1.726", "H 1.320 -1.600 -2.492", "H -2.950 -0.870 1.029", "H -2.279 1.270 1.921", "H -1.041 -0.719 2.496"], "the reactants' complex": ["Si 1.627 2.702 -0.619", "Ge -0.082 1.237 0.184", "Si -1.725 0.913 -1.521", "Si -1.120 2.130 2.143", "F 1.048 -2.664 2.107", "F 2.641 -2.311 0.510", "O 1.636 -1.656 -1.868", "O -0.923 -2.777 -1.506", "O -1.440 -2.317 1.225", "H 2.301 2.108 -1.804", "H 2.651 2.949 0.430", "H 1.037 4.006 -1.018", "H 0.568 -0.110 0.552", "H -1.117 0.360 -2.757", "H -2.335 2.229 -1.849", "H -2.805 0.001 -1.062", "H -2.153 1.191 2.655", "H -0.118 2.360 3.217", "H -1.778 3.425 1.827", "H 1.847 -2.483 1.309", "H 2.035 -1.854 -0.986", "H 1.562 -0.690 -1.895", "H -0.045 -2.359 -1.653", "H -1.126 -2.597 -0.562", "H -1.661 -1.382 1.350", "H -0.526 -2.411 1.591"], "saddle 1": ["Si -1.842 -0.821 0.973", "Ge 0.324 0.140 1.324", "Si 1.906 0.900 -0.307", "Si -0.659 3.152 1.502", "F 1.240 -1.485 1.737", "F -1.691 1.672 -0.904", "O -0.132 -2.562 -2.255", "O -0.519 0.122 -2.902", "O 1.613 -3.249 -0.250", "H -2.054 -1.207 -0.440", "H -1.889 -2.049 1.811", "H -2.913 0.099 1.423", "H 0.501 0.775 2.720", "H 2.333 -0.250 -1.143", "H 3.086 1.401 0.445", "H 1.386 1.984 -1.168", "H -1.193 4.493 1.053", "H -1.279 3.010 2.867", "H 0.773 3.490 1.825", "H -1.234 2.061 0.003", "H -0.980 -2.944 -1.985", "H 0.492 -2.792 -1.521", "H -0.917 0.605 -2.153", "H -0.392 -0.802 -2.590", "H 1.515 -2.610 0.493", "H 2.524 -3.135 -0.559"], "the products' complex": ["Si 2.233 1.274 -0.408", "Ge 1.153 -0.852 -0.479", "Si -0.855 -1.240 0.754", "Si 2.247 -0.346 3.516", "F 2.350 -1.825 0.641", "F -0.230 0.296 -1.818", "O -3.945 0.727 -1.952", "O -2.067 -1.069 -3.083", "O -1.766 2.240 -0.973", "H 1.325 2.272 0.213", "H 2.564 1.730 -1.783", "H 3.490 1.232 0.386", "H 1.395 -1.729 -1.722", "H -1.406 0.054 1.231", "H -1.872 -1.895 -0.109", "H -0.612 -2.110 1.934", "H 1.321 0.342 2.585", "H 2.187 0.345 4.831", "H 1.834 -1.756 3.698", "H 3.635 -0.274 3.003", "H -3.275 1.325 -1.555", "H -2.115 -1.931 -2.644", "H -1.331 -0.590 -2.616", "H -3.394 0.035 -2.380", "H -1.729 2.218 -0.005", "H -1.137 1.527 -1.265"]}, "run_times": ["search by a learned potential (OrbMol-v2) plus a model of solvation (26 atoms): 942 s on 32 vCPUs (AMD EPYC).", "convergence of saddles, with the descents to their ends, by B3LYP-D4 in C-PCM water, in PySCF, 6 runs (26 atoms): 180 to 2,112 s each on 8 vCPUs (AMD EPYC, Intel Xeon).", "relaxation of the lowest candidates by B3LYP-D4 in C-PCM water, in PySCF, 2 runs (26 atoms): 418 to 439 s each on 8 vCPUs (AMD EPYC).", "vibrations by B3LYP-D4 in C-PCM water, in PySCF, 4 runs (14 to 26 atoms): 105 to 1,059 s each on 16 vCPUs (AMD EPYC, Intel Xeon).", "search by a learned potential (OrbMol-v2) plus a model of solvation, 3 runs (11 to 14 atoms): 16 to 333 s each on 16 vCPUs (AMD EPYC).", "relaxation of the lowest candidates by B3LYP-D4 in C-PCM water, in PySCF, 5 runs (2 to 14 atoms): 12 to 105 s each on 4 vCPUs (AMD EPYC).", "vibrations by B3LYP-D4 in C-PCM water, in PySCF, 4 runs (2 to 12 atoms): 7 to 193 s each on 4 vCPUs (AMD EPYC).", "search by a learned potential (OrbMol-v2) plus a model of solvation, 2 runs (2 to 5 atoms): 11 to 16 s each on 4 vCPUs (AMD EPYC).", "def2-TZVPD single points in PySCF, in four functionals in SMD water, and in ωB97M-V also in C-PCM and a vacuum, 8 runs (2 to 26 atoms): 11 to 913 s each on 4 vCPUs (AMD EPYC, Intel Xeon)."]}